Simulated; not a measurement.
{"formula": "Ba2H3Br", "space_group": "P-3m1", "property": "dielectric response", "method": {"name": "r²SCAN perturbation theory, at 0 K", "program": "dft", "known_error": "In our tests against measurements, in r²SCAN, electronic permittivities of main-group and closed-shell compounds were typically 4% too high (65 crystals), and static ones under 20 were 4% off (85, mostly measured at room temperature)."}, "notes": ["The indices and the reflectance, at normal incidence, hold well below the gap and above the vibrations, and the polarisability is by Clausius and Mossotti's relation. A single permittivity is a mean over directions, and the single index and the reflectance follow from the mean electronic permittivity. The principal indices are listed lowest first, and the birefringence is their spread.", "Tensors have x along a and y in the plane of a and b, and a Born tensor is that of the atom at its site's listed position, with a row for each direction of the field. An element's sites are numbered in the structure's order.", "The listed frequencies are harmonic, at Γ and transverse, with each degenerate set given once. Stability away from Γ wasn't calculated.", "The remaining notes are on the crystal's structure and ground state.", "The gap in r²SCAN is typically 20 to 30% too narrow, by our tests."], "caution": "Some of these results are doubtful; see the notes after them.", "values": {"static_permittivity": 10.6, "electronic_permittivity": 3.93, "ionic_permittivity": 6.64, "refractive_index": 1.98, "principal_refractive_indices": [1.92, 2.014, 2.014], "birefringence": 0.094, "reflectance_below_the_gap": 0.109, "electronic_polarisability_Å3_per_formula_unit": 15.5, "static_permittivity_tensor": [[11.8, 0, 0], [0, 11.8, 0], [0, 0, 8.05]], "electronic_permittivity_tensor": [[4.06, 0, 0], [0, 4.06, 0], [0, 0, 3.69]], "born_charges_e": [{"site": "Ba", "mean": 2.31, "tensor": [[2.41, 0, 0], [0, 2.41, 0], [0, 0, 2.13]]}, {"site": "H1", "mean": -1.15, "tensor": [[-1.29, 0, 0], [0, -1.29, 0], [0, 0, -0.89]]}, {"site": "H2", "mean": -1.08, "tensor": [[-1.16, 0, 0], [0, -1.16, 0], [0, 0, -0.92]]}, {"site": "Br", "mean": -1.31, "tensor": [[-1.2, 0, 0], [0, -1.2, 0], [0, 0, -1.53]]}], "infrared_active_frequencies_cm-1": [79, 105, 474, 604, 734, 900], "permittivity_that_each_adds": [1.25, 0.87, 3.57, 0.03, 0.55, 0.37], "other_optical_frequencies_cm-1": [70, 125, 702, 871], "highest_polar_longitudinal_frequency_cm-1": 996}, "structure": {"cell": {"a": 4.457, "c": 7.623}, "sites": [["Ba", "2d", "1/3", "2/3", 0.1967], ["H", "1a", 0, 0, 0], ["H", "2d", "1/3", "2/3", 0.8481], ["Br", "1b", 0, 0, 0.5]], "relaxed_in": "r²SCAN", "starting_structure": "a measured one from the Crystallography Open Database"}, "ground_state": {"method": "r²SCAN", "program": "dft", "energy_above_hull_meV_per_atom": 0, "magnetic_order": "none"}, "notes_on_the_results": {"notes": ["The k-mesh may be coarse for the vibrations. It wasn't refined further, since a small error in their forces would change the static permittivity by under 4%.", "Of the 6.64 that the ions add to the mean permittivity, 3.57 comes from the vibration at 474 cm⁻¹ (kinetic energy 99% H), 1.25 from that at 79 cm⁻¹ (78% Br and 22% Ba) and 0.87 from that at 105 cm⁻¹ (77% Br and 23% Ba). The polar vibrations' mean frequency, weighted by what each adds and taken over inverse squares, is 150 cm⁻¹.", "The lowest optical vibration's kinetic energy is 100% Ba, and the highest one's 100% H.", "The structure's symmetry forbids piezoelectricity."]}, "run_times": {"this_property": ["r²SCAN DFPT Γ-point phonons, permittivity and Born charges with their ground state (6 atoms, 75 k-points, further k-points of its own for the field's response): 39 s on 4 vCPUs (Intel Xeon)."]}}